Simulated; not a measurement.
{"formula": "Ca5Ga2As6", "space_group": "Pbam", "property": "point defect", "of": {"defect": "Ga vacancy"}, "method": {"name": "HSE06 supercell at one k-point, with the atoms held where r²SCAN left them after a search in PBEsol, and corrected for its size", "program": "VASP 6.6.1, with our DFT code for the band gap and the permittivities, and pydefect 0.10.1 for the correction"}, "notes": ["Charges from +3 to −3 were calculated, in a supercell of 78 atoms whose images lie 11.4 Å apart. There, at one mean-value k-point, away from Γ, VASP relaxed 17 defect structures with PBEsol, and then, with r²SCAN, the best at each charge that the defect held. A relaxation stops, often at its first step in the second functional, once it is predicted to gain under 4 meV more in the first or 8 meV in the second, and that gain is counted. One that runs out of steps may have up to 50 meV left. The size correction (after Kumagai and Oba) uses a static permittivity of 15.6 to 19.2 by axis, from our DFT code's perturbation theory with r²SCAN. That functional gives this crystal a direct gap of only 0.39 eV, so the permittivity is a rough one, from a coarse k-mesh that avoids the points of high symmetry."], "caution": "Some of these results are doubtful; see the notes after them.", "structure": {"cell": {"a": 11.38, "b": 13.171, "c": 4.144}, "sites": [["Ca", "2a", 0, 0, 0], ["Ca", "4g", 0.0888, 0.2518, 0], ["Ca", "4g", 0.175, 0.5145, 0], ["Ga", "4h", 0.1723, 0.7121, 0.5], ["As", "4g", 0.1613, 0.8185, 0], ["As", "4h", 0.019, 0.407, 0.5], ["As", "4h", 0.1561, 0.0976, 0.5]], "relaxed_in": "r²SCAN", "starting_structure": "a measured one from the Crystallography Open Database"}, "values": {"host_band_gap_eV": 0.7, "stable_charges": null, "transition_levels": [{"charges": "0/-1", "above_valence_band_eV": null, "below_conduction_band_eV": null}, {"charges": "-1/-3", "above_valence_band_eV": null, "below_conduction_band_eV": null}]}, "ground_state": {"method": "r²SCAN", "program": "our DFT code", "energy_above_hull_meV_per_atom": 0, "magnetic_order": "none"}, "notes_on_the_results": {"notes": ["VASP then ran HSE06 on three of the defect's structures and on the perfect cell, with the atoms held. Those are the states that were stable in r²SCAN or might become so, and the hybrid hasn't tested any other charge. The valence-band top is the perfect cell's highest level, moved by r²SCAN's step from its k-point to the true top, and the gap of 0.7 eV is HSE06's by our DFT code.", "As the Fermi level rises through the gap, the defect's charge seems to go from 0 to −1, then −3. (0/−1) isn't settled: at a charge of 0, not every starting structure settled in the search for a distortion that traps its hole. (−1/−3) isn't settled: at a charge of −2, its hole might trap itself in so polar a crystal, and no distortion that would trap it was calculated. The charge of −1 may not be stable at all, since the state at a charge of −2 may lie lower. It isn't known whether the defect can turn positive.", "Counting from the valence-band top, the study from r²SCAN's energies, in the same gap, has (0/−1) not settled; (−1/−2) not settled; (−2/−3) not settled. Not all of that study's levels are settled.", "At a charge of −1, its 4 nearest As (at first 2.47 to 2.68 Å away) move about 0.05 Å outwards. At a charge of −3, its 4 nearest As (at first 2.47 to 2.68 Å away) move about 0.05 Å outwards.", "In HSE06 some of the charge is in a band at a charge of 0, so that state is left out.", "At a charge of −1 a carrier has a wide orbital, which in so small a cell gains up to 0.07 eV too much by exchange with itself, so it may be bound that much less.", "These further numbers aren't settled. A state at a charge of 0 isn't counted, since some of the charge is in a band. If it is counted, then by HSE06's own states, at 0, −1 and −3, (0/−1) lies 0.01 eV above the valence-band top, and (−1/−3) lies 0.30 eV above the valence-band top. The energy of so spread a hole depends on the cell. At its one k-point, the perfect crystal's highest filled level lies 0.25 eV below the valence-band top, and the hole gains up to 0.07 eV by exchange with itself.", "The study in r²SCAN has these doubts, which the hybrid hasn't tested. Two or more of the vacancy's holes can bond the anions around it in many ways, and the search began from few of those. In our tests on cations' vacancies a wider one lowered some states by over 1 eV, and changed the stable charges of 25 of 38, mostly by adding a positive one low in the gap. So at the charges that hold that many holes the energy may be too high, and a stable charge or a level may be missing or wrong.", "The remaining notes are on the crystal's structure and ground state.", "In r²SCAN, a gap as narrow as this crystal's is often half the real one, or less."], "on_the_method": {"known_error": "This sort of defect wasn't checked systematically, but donors' levels deeper than 0.1 eV were 0.3 eV from measured ones on average, and anion vacancies' 0.5 eV."}}, "run_times": {"this_property": ["Our DFT code, r²SCAN single point (26 atoms, 20 k-points): 24 s on 4 vCPUs (AMD EPYC).", "Our DFT code, HSE06 single point with band energies (26 atoms, 24 k-points, bands at 2 k-points): 5.7 min on 32 vCPUs (AMD EPYC).", "Our DFT code, r²SCAN single point with band energies (26 atoms, 32 k-points, bands at 4 k-points): 29 s on 4 vCPUs (AMD EPYC).", "Our DFT code, r²SCAN DFPT permittivity and Born charges with their ground state (26 atoms, 12 k-points): 6.8 min on 16 vCPUs (AMD EPYC).", "Our DFT code, r²SCAN DFPT Γ-point phonons with their ground state (26 atoms, 12 k-points): 34 min on 16 vCPUs (AMD EPYC).", "pydefect, finite-size charge corrections, 19 runs: 2 to 3 s each on 4 vCPUs (AMD EPYC), summing to 44 s.", "Its runs, timed or not, include those on the perfect crystal, and the semilocal search for the defect's structures."]}}